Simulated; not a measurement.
{"formula": "Mg2CrRh3", "space_group": "Cmmm", "property": "electric field gradients and quadrupole couplings", "method": {"name": "r²SCAN", "program": "dft", "known_error": "In our tests on 74 crystals, none a known magnet or with a U, 83 quadrupole couplings lay typically 10% from the measured ones, but small ones can be far off, and in four salts with nearly degenerate d orbitals Fe's Mössbauer splittings were mostly 1.6 to 3 times too large."}, "notes": ["The gradients are for atoms at rest. Vzz is the tensor's principal value of largest size. A coupling is the size of eQVzz/h, for the isotope's tabulated quadrupole moment Q (Stone, IAEA, INDC(NDS)-0833, 2021). A site's number counts its element's sites in the structure's order.", "The gradients are those of the magnetic state, whose order, uneven filling of the orbitals or slight distortion can give a site a gradient or an asymmetry that the structure's symmetry forbids. Where it makes a site's atoms differ, the largest is given. An NQR line leaves out the hyperfine field of that order, which would split it.", "The remaining notes are on the crystal's structure and ground state.", "r²SCAN can give a metal moments that are too large, or that the real one lacks, and can choose the wrong order."], "caution": "Some of these results are doubtful; see the notes after them.", "structure": {"cell": {"a": 4.309, "b": 12.921, "c": 6.151}, "sites": [["Mg", "2a", 0, 0, 0], ["Mg", "2d", 0, 0, 0.5], ["Mg", "4i", 0, 0.3332, 0], ["Cr", "4j", 0, 0.3357, 0.5], ["Rh", "4l", 0, 0.5, 0.258], ["Rh", "8n", 0, 0.17, 0.2633]], "relaxed_in": "r²SCAN", "starting_structure": "a guess, made by putting other elements into another crystal's structure, and relaxing or resizing it with learned potentials"}, "values": {"sites": {"Mg1": {"Vzz_1e21_V_per_m2": -0.33, "asymmetry": 0.37, "Vzz_axis": "at 37° to its shortest bond (to Rh)", "isotope": "25Mg", "quadrupole_coupling_size_MHz": 1.6, "highest_NQR_line_MHz": 0.469}, "Mg2": {"Vzz_1e21_V_per_m2": -0.09, "asymmetry": 0.3, "Vzz_axis": "at 38° to its shortest bond (to Rh)", "isotope": "25Mg", "quadrupole_coupling_size_MHz": 0.416, "highest_NQR_line_MHz": 0.123}, "Mg3": {"Vzz_1e21_V_per_m2": -0.21, "asymmetry": 0.42, "Vzz_axis": "at 38° to its shortest bond (to Rh)", "isotope": "25Mg", "quadrupole_coupling_size_MHz": 1.03, "highest_NQR_line_MHz": 0.298}, "Cr": {"Vzz_1e21_V_per_m2": -0.53, "asymmetry": 0.65, "isotope": "53Cr", "quadrupole_coupling_size_MHz": 1.93, "highest_NQR_line_MHz": 1.03}, "Rh1": {"Vzz_1e21_V_per_m2": 3.04, "asymmetry": 0.05}, "Rh2": {"Vzz_1e21_V_per_m2": 1.36, "asymmetry": 0.73}}}, "ground_state": {"method": "r²SCAN", "program": "dft", "energy_above_hull_meV_per_atom": 0, "magnetic_order": "antiferromagnetic"}, "notes_on_the_results": {"notes": ["At Mg2, a coarser mesh of k-points changes the gradient by 23%.", "At Mg3, a coarser mesh of k-points changes the gradient by 5%.", "At Cr, Rh1 and Rh2, a coarser mesh of k-points may change the gradient by up to a quarter, or by 0.04 × 10²¹ V/m² where it is small.", "The remaining notes are on the crystal's structure and ground state.", "In its magnetic order, a distortion shifts atoms by up to 0.01 Å, which is averaged out in the structure that is given."]}, "run_times": {"this_property": ["r²SCAN single point with electric field gradients, 2 runs (24 atoms, spin-polarised): 1.7 min (270 k-points) and 3.5 min (576 k-points) on 16 vCPUs (Intel Xeon)."]}}